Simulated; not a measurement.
{"material": "Ga(010) on YTaO₄(010) (M′-fergusonite structure)", "family": "metal films on oxides and halides", "design": {"metal": "Ga(010)", "substrate": "YTaO4(010)"}, "interface": "Ga(010) on YTaO₄(010) (M′-fergusonite structure)", "metal_structure": "α-gallium", "model": "A clean film on a clean face, at 0 K. It is strained to a common cell with at least six of its atoms to a layer, and never to a smaller one or a multiple of that, even where the two lattices match, so it usually meets the face at many different sites. The work of adhesion is the work to part them, or twice the metal's surface energy if that is less. The contact angle follows from it by the Young–Dupré equation.", "method": "r²SCAN+rVV10 with PAW at 450 eV, in the DFT code. The learned potential PET-MAD searched for the face's reconstruction and the film's placing, and DFT relaxed the lowest that it found, with the ceramic's lower half held and the film's outer layers rigid. There is no dipole correction. Each material's crystal and surface energy, and an insulator's band edges, were calculated once beforehand, and aren't among this design's timed runs.", "check_against_measurements": {"summary": "The work of adhesion was compared with published wetting, mostly read at second hand (Harding 1970, Ogino 1973, Li 1992, Gladkikh 2015, and others). Nearly all is of liquid drops, whose works were divided by 0.78, the median ratio of the liquids' measured tensions to the calculated surface energies. On 46 pairs, changes were 0.73 J/m² off, against 0.84 for predicting none, but changes of substrate alone were no better than predicting none, and Fe, Co and Ni on silica came out about 1 J/m² too low. So the least change is supported only for a change of metal. A single contact angle, fitted to all pairs, does better, at 0.60. Pairs that reacted in the laboratory were left out, though some are allowed here, such as Ti on MgO. The angle was not scored, and the height and the barrier are unchecked. Three pairs that were found later, on Y₂O₃ and BaTiO₃, were missed by 0.4 to 0.6 J/m², and leave those figures nearly as they are. Only 16 of the listed crystals were compared, so the rest are unchecked, as are films of Sb, Bi and compounds.", "properties": {"work of adhesion": {"bar": "missed, with an error in a change of 0.73 J/m² where at most 0.45 was allowed, and 73% of signs right where 80% were needed", "least_change_taken_as_resolved": "0.8 J/m²"}}, "failed": {"a work of adhesion's change between two substrates": "an error in a change of 0.68 J/m², against a bar of 0.45 and 0.60 for predicting no change"}}, "known_limit": "The work to part is the strained film's, while the metal's surface energy is the unstrained one. The contact angle, the cap on the work of adhesion and any interface energy therefore mix the two, and may be biased where the strain changes the film's area by over 5%, as it does in this cell. The size of that bias wasn't calculated.", "warnings": ["To fit the cell, the film is strained by over 7% in one direction, far more than a thick film would hold. The work to part is that strained film's, while the metal's surface energy, which sets the contact angle and caps the work of adhesion, is the unstrained one.", "A barrier below about 1 eV may be no barrier at all, since r²SCAN's Fermi level stops near its own conduction edge, which lies up to 0.8 eV below HSE06's.", "There is no Hubbard U, and no spin unless the metal is a magnet, so electrons that pass to the oxide's cations are poorly described."], "caution": "Some of these results are doubtful; see the notes after them.", "work_of_adhesion_J_per_m2": 0.59, "work_to_part_J_per_m2": 0.59, "work_to_part_before_sides_relax_J_per_m2": 0.95, "work_to_part_by_PET_MAD_J_per_m2": 0.52, "given_back_as_sides_relax_J_per_m2": {"film": 0.12, "ceramic": 0.24}, "contact_angle_degrees": 124, "metal_surface_energy_J_per_m2": 1.32, "ceramic_surface_energy_mean_of_both_faces_J_per_m2": 1.03, "first_layer_above_highest_ceramic_atom_angstrom": 1.91, "first_layer_to_nearest_ceramic_atom": {"Ga–O": {"least_angstrom": 2.07, "mean_angstrom": 2.5, "film_atoms": 10, "film_atoms_near_the_least": 6, "near_means_within_angstrom": 0.35}, "Ga–Y": {"least_angstrom": 3.0, "mean_angstrom": 3.48, "film_atoms": 10, "film_atoms_near_the_least": 4, "near_means_within_angstrom": 0.35}, "Ga–Ta": {"least_angstrom": 3.55, "mean_angstrom": 3.76, "film_atoms": 10, "film_atoms_near_the_least": 8, "near_means_within_angstrom": 0.35}}, "in_the_top_angstrom_of_a_cell_of_the_bare_face": "2 O and 1 Y", "area_angstrom2": 107.3, "film_principal_strains": [0.0947, -0.0212], "angle_as_laid_between_film_shortest_in_plane_bond_and_face_shortest_repeat_degrees": 7.0, "k_mesh": [3, 3, 1], "electron_barrier_with_HSE06_edges_eV": 0.98, "ceramic_HSE06_gap_on_its_mesh_eV": 5.75, "barrier_range_over_the_middle_atoms_eV": 0.16, "barrier_definition": "The bulk's HSE06 conduction edge, lined up on the electrostatic potential at the slab's middle atoms, less the slab's r²SCAN+rVV10 Fermi level. The range is the span of those atoms' line-ups. That span is between single sites of a thin, relaxed slab, and isn't the mean's error. In 173 test designs the innermost atoms alone moved the mean by at most about 0.25 eV.", "bulk_HSE06_and_r2SCAN_edges_seconds_on_16_CPUs": 59, "crystals": ["YTaO₄ is indexed in P2/c, with a = 5.103 Å, b = 5.430 Å, c = 5.291 Å, β = 96.4°, as DFT relaxed it. It started from the Crystallography Open Database's entry 1535553, which PET-MAD relaxed first.", "Ga is indexed in Cmce, with a = 4.461 Å, b = 7.564 Å, c = 4.491 Å, as DFT relaxed it."], "structure_relaxed_by_PET_MAD": {"cell_angstrom": [[-1.143, 10.141, 0.0], [-10.582, 0.0, 0.0], [0.0, 0.0, 31.943]], "elements": ["O", "O", "O", "O", "O", "O", "O", "O", "Y", "Y", "Y", "Y", "Ta", "Ta", "Ta", "Ta", "O", "O", "O", "O", "O", "O", "O", "O", "O", "O", "O", "O", "O", "O", "O", "O", "Ta", "Ta", "Ta", "Ta", "Y", "Y", "Y", "Y", "O", "O", "O", "O", "O", "O", "O", "O", "O", "O", "O", "O", "O", "O", "O", "O", "Y", "Y", "Y", "Y", "Ta", "Ta", "Ta", "Ta", "O", "O", "O", "O", "O", "O", "O", "O", "O", "O", "O", "O", "O", "O", "O", "O", "Ta", "Ta", "Ta", "Ta", "Y", "Y", "Y", "Y", "O", "O", "O", "O", "O", "O", "O", "O", "Ga", "Ga", "Ga", "Ga", "Ga", "Ga", "Ga", "Ga", "Ga", "Ga", "Ga", "Ga", "Ga", "Ga", "Ga", "Ga", "Ga", "Ga", "Ga", "Ga", "Ga", "Ga", "Ga", "Ga", "Ga", "Ga", "Ga", "Ga", "Ga", "Ga", "Ga", "Ga", "Ga", "Ga", "Ga", "Ga", "Ga", "Ga", "Ga", "Ga", "Ga", "Ga", "Ga", "Ga", "Ga", "Ga", "Ga", "Ga", "Ga", "Ga", "Ga", "Ga", "Ga", "Ga", "Ga", "Ga", "Ga", "Ga", "Ga", "Ga"], "positions_angstrom": [[-2.578, 1.443, 5.5], [-7.869, 1.443, 5.5], [-3.149, 6.514, 5.5], [-8.44, 6.514, 5.5], [-0.64, 3.627, 5.5], [-5.931, 3.627, 5.5], [-1.211, 8.698, 5.5], [-6.502, 8.698, 5.5], [-5.112, 10.141, 6.436], [-10.403, 10.141, 6.436], [-4.54, 5.07, 6.436], [-9.831, 5.07, 6.436], [-1.609, 2.535, 6.614], [-6.9, 2.535, 6.614], [-2.18, 7.606, 6.614], [-7.471, 7.606, 6.614], [-0.216, 1.318, 7.355], [-5.508, 1.318, 7.355], [-0.788, 6.388, 7.355], [-6.079, 6.388, 7.355], [-3.001, 3.753, 7.354], [-8.292, 3.753, 7.354], [-3.572, 8.823, 7.354], [-8.863, 8.823, 7.354], [-5.664, 3.702, 8.155], [-10.955, 3.702, 8.155], [-6.235, 8.773, 8.155], [-11.526, 8.773, 8.155], [-2.845, 1.368, 8.156], [-8.136, 1.368, 8.156], [-3.416, 6.439, 8.156], [-8.708, 6.439, 8.156], [-4.254, 2.535, 8.85], [-9.545, 2.535, 8.85], [-4.826, 7.606, 8.85], [-10.117, 7.606, 8.85], [-2.466, 10.141, 9.198], [-7.757, 10.141, 9.198], [-1.894, 5.07, 9.198], [-7.186, 5.07, 9.198], [-3.592, 3.793, 10.042], [-8.883, 3.793, 10.042], [-4.163, 8.864, 10.042], [-9.454, 8.864, 10.042], [-4.917, 1.277, 10.042], [-10.208, 1.277, 10.042], [-5.488, 6.348, 10.042], [-10.779, 6.348, 10.042], [-2.285, 1.272, 11.037], [-7.56, 1.266, 10.979], [-2.845, 6.346, 10.957], [-8.136, 6.35, 11.018], [-0.946, 3.791, 11.019], [-6.236, 3.794, 10.958], [-1.521, 8.874, 10.979], [-6.797, 8.868, 11.036], [-5.111, 10.14, 11.774], [-10.402, 10.14, 11.761], [-4.54, 5.07, 11.744], [-9.831, 5.07, 11.758], [-1.605, 2.537, 12.19], [-6.903, 2.544, 12.131], [-2.176, 7.595, 12.13], [-7.474, 7.602, 12.189], [-0.228, 1.357, 12.938], [-5.488, 1.376, 12.907], [-0.756, 6.449, 12.854], [-6.062, 6.459, 12.944], [-3.018, 3.68, 12.947], [-8.322, 3.69, 12.856], [-3.59, 8.764, 12.906], [-8.85, 8.783, 12.941], [-5.628, 3.822, 13.558], [-10.899, 3.758, 13.683], [-6.141, 8.841, 13.75], [-11.476, 8.866, 13.598], [-2.937, 1.299, 13.755], [-8.184, 1.273, 13.601], [-3.45, 6.319, 13.558], [-8.762, 6.381, 13.684], [-4.329, 2.578, 14.324], [-9.481, 2.529, 14.348], [-4.748, 7.564, 14.325], [-10.179, 7.612, 14.346], [-2.466, 10.145, 14.608], [-7.753, 10.135, 14.61], [-1.874, 5.043, 14.631], [-7.203, 5.098, 14.63], [-3.509, 3.708, 15.613], [-8.353, 3.406, 15.471], [-3.509, 8.307, 15.519], [-9.311, 8.739, 15.616], [-5.572, 1.837, 15.521], [-10.349, 1.398, 15.615], [-5.57, 6.433, 15.613], [-11.306, 6.733, 15.469], [-5.036, 6.319, 17.601], [-9.238, 8.592, 17.63], [-14.063, 10.6, 17.392], [-7.309, 12.367, 17.557], [-12.128, 14.514, 17.279], [-13.475, 7.904, 17.563], [-6.732, 9.671, 17.395], [-11.554, 11.68, 17.63], [-5.179, 13.966, 17.605], [-8.664, 5.759, 17.28], [-7.196, 7.423, 18.873], [-11.642, 9.313, 18.795], [-5.304, 11.485, 18.963], [-10.09, 13.573, 18.792], [-14.143, 15.596, 18.879], [-4.905, 8.778, 18.959], [-9.144, 10.963, 18.793], [-13.6, 12.844, 18.873], [-7.79, 14.805, 18.871], [-10.708, 6.697, 18.792], [-4.026, 8.443, 21.236], [-8.487, 10.471, 21.236], [-12.949, 12.499, 21.236], [-6.828, 14.527, 21.236], [-10.147, 6.414, 21.236], [-3.383, 5.745, 21.236], [-7.845, 7.773, 21.236], [-12.306, 9.802, 21.236], [-6.186, 11.83, 21.236], [-10.647, 13.858, 21.236], [-6.257, 9.457, 22.661], [-10.718, 11.485, 22.661], [-4.597, 13.513, 22.661], [-9.059, 15.541, 22.661], [-12.378, 7.428, 22.661], [-5.614, 6.759, 22.661], [-10.076, 8.788, 22.661], [-3.955, 10.816, 22.661], [-8.416, 12.844, 22.661], [-12.878, 14.872, 22.661], [-4.856, 6.414, 25.018], [-9.317, 8.443, 25.018], [-13.779, 10.471, 25.018], [-7.658, 12.499, 25.018], [-12.119, 14.527, 25.018], [-13.136, 7.773, 25.018], [-7.015, 9.802, 25.018], [-11.477, 11.83, 25.018], [-5.356, 13.858, 25.018], [-8.674, 5.745, 25.018], [-7.086, 7.428, 26.443], [-11.548, 9.457, 26.443], [-5.427, 11.485, 26.443], [-9.889, 13.513, 26.443], [-14.35, 15.542, 26.443], [-4.784, 8.788, 26.443], [-9.246, 10.816, 26.443], [-13.708, 12.844, 26.443], [-7.587, 14.872, 26.443], [-10.905, 6.759, 26.443]]}, "structure_relaxed_by_DFT": {"cell_angstrom": [[-1.143, 10.141, 0.0], [-10.582, 0.0, 0.0], [0.0, 0.0, 31.943]], "elements": ["O", "O", "O", "O", "O", "O", "O", "O", "Y", "Y", "Y", "Y", "Ta", "Ta", "Ta", "Ta", "O", "O", "O", "O", "O", "O", "O", "O", "O", "O", "O", "O", "O", "O", "O", "O", "Ta", "Ta", "Ta", "Ta", "Y", "Y", "Y", "Y", "O", "O", "O", "O", "O", "O", "O", "O", "O", "O", "O", "O", "O", "O", "O", "O", "Y", "Y", "Y", "Y", "Ta", "Ta", "Ta", "Ta", "O", "O", "O", "O", "O", "O", "O", "O", "O", "O", "O", "O", "O", "O", "O", "O", "Ta", "Ta", "Ta", "Ta", "Y", "Y", "Y", "Y", "O", "O", "O", "O", "O", "O", "O", "O", "Ga", "Ga", "Ga", "Ga", "Ga", "Ga", "Ga", "Ga", "Ga", "Ga", "Ga", "Ga", "Ga", "Ga", "Ga", "Ga", "Ga", "Ga", "Ga", "Ga", "Ga", "Ga", "Ga", "Ga", "Ga", "Ga", "Ga", "Ga", "Ga", "Ga", "Ga", "Ga", "Ga", "Ga", "Ga", "Ga", "Ga", "Ga", "Ga", "Ga", "Ga", "Ga", "Ga", "Ga", "Ga", "Ga", "Ga", "Ga", "Ga", "Ga", "Ga", "Ga", "Ga", "Ga", "Ga", "Ga", "Ga", "Ga", "Ga", "Ga"], "positions_angstrom": [[-2.578, 1.443, 5.5], [-7.869, 1.443, 5.5], [-3.149, 6.514, 5.5], [-8.44, 6.514, 5.5], [-0.64, 3.627, 5.5], [-5.931, 3.627, 5.5], [-1.211, 8.698, 5.5], [-6.502, 8.698, 5.5], [-5.112, 10.141, 6.436], [-10.403, 10.141, 6.436], [-4.54, 5.07, 6.436], [-9.831, 5.07, 6.436], [-1.609, 2.535, 6.614], [-6.9, 2.535, 6.614], [-2.18, 7.606, 6.614], [-7.471, 7.606, 6.614], [-0.216, 1.318, 7.355], [-5.508, 1.318, 7.355], [-0.788, 6.388, 7.355], [-6.079, 6.388, 7.355], [-3.001, 3.753, 7.354], [-8.292, 3.753, 7.354], [-3.572, 8.823, 7.354], [-8.863, 8.823, 7.354], [-5.664, 3.702, 8.155], [-10.955, 3.702, 8.155], [-6.235, 8.773, 8.155], [-11.526, 8.773, 8.155], [-2.845, 1.368, 8.156], [-8.136, 1.368, 8.156], [-3.416, 6.439, 8.156], [-8.708, 6.439, 8.156], [-4.254, 2.535, 8.85], [-9.545, 2.535, 8.85], [-4.826, 7.606, 8.85], [-10.117, 7.606, 8.85], [-2.466, 10.141, 9.198], [-7.757, 10.141, 9.198], [-1.894, 5.07, 9.198], [-7.186, 5.07, 9.198], [-3.592, 3.793, 10.042], [-8.883, 3.793, 10.042], [-4.163, 8.864, 10.042], [-9.454, 8.864, 10.042], [-4.917, 1.277, 10.042], [-10.208, 1.277, 10.042], [-5.488, 6.348, 10.042], [-10.779, 6.348, 10.042], [-2.285, 1.276, 10.995], [-7.562, 1.274, 10.943], [-2.844, 6.345, 10.932], [-8.14, 6.352, 10.978], [-0.94, 3.788, 10.978], [-6.235, 3.795, 10.932], [-1.517, 8.867, 10.943], [-6.794, 8.864, 10.994], [-5.111, 10.14, 11.799], [-10.402, 10.141, 11.787], [-4.54, 5.07, 11.775], [-9.831, 5.07, 11.785], [-1.604, 2.538, 12.174], [-6.904, 2.543, 12.13], [-2.174, 7.597, 12.13], [-7.474, 7.603, 12.174], [-0.215, 1.364, 12.885], [-5.48, 1.378, 12.847], [-0.748, 6.446, 12.82], [-6.06, 6.451, 12.894], [-3.018, 3.689, 12.895], [-8.33, 3.694, 12.819], [-3.598, 8.762, 12.846], [-8.863, 8.776, 12.886], [-5.646, 3.804, 13.535], [-10.914, 3.759, 13.642], [-6.174, 8.831, 13.693], [-11.494, 8.852, 13.554], [-2.905, 1.308, 13.696], [-8.167, 1.288, 13.554], [-3.432, 6.336, 13.535], [-8.748, 6.381, 13.643], [-4.317, 2.575, 14.309], [-9.484, 2.537, 14.33], [-4.761, 7.566, 14.309], [-10.177, 7.603, 14.33], [-2.459, 10.146, 14.604], [-7.762, 10.134, 14.604], [-1.878, 5.036, 14.65], [-7.2, 5.104, 14.649], [-3.524, 3.718, 15.571], [-8.321, 3.386, 15.437], [-3.552, 8.362, 15.466], [-9.337, 8.77, 15.554], [-5.528, 1.78, 15.467], [-10.322, 1.368, 15.554], [-5.552, 6.419, 15.57], [-11.339, 6.754, 15.438], [-4.935, 6.326, 17.626], [-9.194, 8.541, 17.606], [-14.053, 10.646, 17.38], [-7.405, 12.339, 17.562], [-12.093, 14.482, 17.23], [-13.388, 7.932, 17.569], [-6.742, 9.626, 17.376], [-11.604, 11.735, 17.605], [-5.282, 13.95, 17.631], [-8.706, 5.794, 17.231], [-7.144, 7.364, 18.859], [-11.567, 9.355, 18.781], [-5.349, 11.482, 18.919], [-10.06, 13.572, 18.769], [-14.14, 15.591, 18.829], [-4.867, 8.789, 18.919], [-9.227, 10.922, 18.78], [-13.654, 12.91, 18.86], [-7.8, 14.824, 18.828], [-10.738, 6.703, 18.77], [-4.026, 8.443, 21.219], [-8.488, 10.472, 21.219], [-12.95, 12.5, 21.219], [-6.829, 14.528, 21.219], [-10.147, 6.415, 21.219], [-3.384, 5.746, 21.219], [-7.845, 7.774, 21.219], [-12.307, 9.802, 21.219], [-6.186, 11.831, 21.219], [-10.648, 13.859, 21.219], [-6.257, 9.457, 22.644], [-10.719, 11.486, 22.644], [-4.598, 13.514, 22.644], [-9.06, 15.542, 22.644], [-12.378, 7.429, 22.644], [-5.615, 6.76, 22.644], [-10.076, 8.788, 22.644], [-3.955, 10.816, 22.644], [-8.417, 12.845, 22.644], [-12.878, 14.873, 22.644], [-4.856, 6.415, 25.001], [-9.318, 8.443, 25.001], [-13.779, 10.472, 25.001], [-7.658, 12.5, 25.001], [-12.12, 14.528, 25.001], [-13.137, 7.774, 25.001], [-7.016, 9.802, 25.001], [-11.477, 11.83, 25.001], [-5.356, 13.859, 25.001], [-8.675, 5.746, 25.001], [-7.087, 7.429, 26.426], [-11.548, 9.458, 26.426], [-5.428, 11.486, 26.426], [-9.889, 13.514, 26.426], [-14.351, 15.542, 26.426], [-4.785, 8.788, 26.426], [-9.247, 10.816, 26.426], [-13.708, 12.845, 26.426], [-7.587, 14.873, 26.426], [-10.906, 6.76, 26.426]]}, "notes_on_the_results": {"warnings": ["Ga(010) is a costly face of α-Ga (1.32 J/m², against 0.75 for (100) by the same method), so it overstates how strongly gallium can hold."]}, "run_times": ["search of a film's placings with PET-MAD (156 atoms): 190 s on 16 vCPUs (AMD EPYC).", "r²SCAN+rVV10 relaxation of a slab, 5 runs (60 to 156 atoms): 113 to 587 s each on 16 vCPUs (AMD EPYC, Intel Xeon).", "r²SCAN+rVV10 levels of a slab (156 atoms): 206 s on 16 vCPUs (AMD EPYC)."]}